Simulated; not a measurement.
{"material": "β-Al₀.₅In₀.₂₅Ga₁.₂₅O₃/β-In₀.₂₅Ga₁.₇₅O₃ on β-Ga₂O₃(001)", "family": "junctions of β-Ga₂O₃'s alloys", "design": {"substrate": "beta-Ga2O3", "face": "001", "first": "beta-Al0.5In0.25Ga1.25O3", "second": "beta-In0.25Ga1.75O3"}, "junction": "β-Al₀.₅In₀.₂₅Ga₁.₂₅O₃/β-In₀.₂₅Ga₁.₇₅O₃ on β-Ga₂O₃(001)", "structure": "β-gallia", "substrate": "β-Ga₂O₃", "face": "(001)", "method": {"program": "dft", "version": "0.2.0 for most permittivities and relaxations of superlattices", "settings": "PAW at 520 eV. Each layer is relaxed in r²SCAN as a strained bulk crystal. Its band edges are those of a dielectric-dependent hybrid, which is PBE0 with its share of exact exchange set once to the inverse of the layer's electronic permittivity in r²SCAN. r²SCAN adds the shifts from a finer k-mesh and from spin–orbit coupling. The potentials at the atoms of an r²SCAN superlattice line up the two layers, whose middles are held while the interfaces relax, and the barriers are the mean of its two interfaces'."}, "check_against_measurements": {"summary": "The barrier for electrons was compared with 10 measured junctions of β-(Al,Ga)₂O₃ on β-Ga₂O₃ (Bhuiyan et al., 2020, 2021 and 2023; Wakabayashi et al., 2018), each a valence offset from photoemission plus measured gaps, with up to 52% Al, which was rounded to eighths. Its mean error was 0.07 eV in a value and 0.12 eV in a change between two junctions, but nine of the ten come from one laboratory and are uncertain by 0.15 to 0.2 eV, and four are on (100), which isn't offered here since its calculated value depends by up to 0.2 eV on where the alloy's cell is cut. The barrier for holes, on which the type of alignment rests, failed its check, and the face's effect, alloys with In or more Al, other substrates and the gaps are unchecked.", "properties": {"barrier for electrons": {"bar": "met", "least_change_taken_as_resolved": "0.2 eV"}}, "failed": {"barrier for holes": "an error in a change of 0.133 eV, against a bar of 0.06 and 0.125 for predicting no change"}}, "warnings": "An alloy is one small ordered cell, the interfaces are undoped, and the atoms don't vibrate. Whether a layer could be grown, or would relax its strain, separate or take another structure, is untested.", "definitions": "The barrier for electrons is the second layer's conduction edge less the first's, and that for holes is the first's valence edge less the second's. Of the four methods, the last is the result, and the only one that the check against measurements speaks of. The substrate only sets the lattice in the plane. Strain is positive under tension, against a lattice that in an alloy is interpolated linearly between calculated ones.", "barriers_from_the_first_layer_into_the_second_eV": {"r²SCAN": {"electrons": -0.296, "holes": 0.131}, "HSE06": {"electrons": -0.267, "holes": 0.13}, "dielectric-dependent hybrid": {"electrons": -0.324, "holes": 0.028}, "that hybrid with spin–orbit coupling": {"electrons": -0.324, "holes": 0.027}}, "calculated_alignment": "between straddling and staggered, as one barrier is under 0.1 eV", "layers": [{"material": "β-Al₀.₅In₀.₂₅Ga₁.₂₅O₃", "is_an_ordered_model_of_an_alloy": true, "strains_along_the_cell_vectors_in_the_plane_percent": [-0.57, -0.49], "principal_strains_in_the_plane_percent": [-0.57, -0.49], "strain_along_the_growth_percent": 0.54, "mean_bonds_A": {"In–O": 2.132, "Al–O": 1.954, "Ga–O": 1.995, "Ga–O in tetrahedra": 1.845}, "electronic_permittivity_r2scan": 3.6, "share_of_exact_exchange": 0.278, "orbitals_of_the_edges_r2scan": {"valence": {"O 2p": 0.982, "Ga 3d": 0.009}, "conduction": {"O 2s": 0.294, "O 2p": 0.065, "In 5s": 0.137, "Al 3s": 0.076, "Ga 4s": 0.414, "Ga 4p": 0.009}}, "gap_eV": {"r²SCAN": 3.051, "HSE06": 4.152, "dielectric-dependent hybrid": 5.158, "that hybrid with spin–orbit coupling": 5.159}, "structure_before_relaxing_A": {"symbols": ["O", "O", "O", "O", "O", "O", "O", "O", "O", "O", "O", "O", "In", "Al", "Ga", "Al", "Ga", "Ga", "Ga", "Ga"], "cell": [[12.254, 0.0, 0.0], [0.0, 3.039, 0.0], [-1.350097, 0.0, 5.674144]], "positions": [[1.873399, 0.0, 0.624156], [8.000399, 1.5195, 0.624156], [5.731009, 0.0, 1.458255], [11.858009, 1.5195, 1.458255], [9.544065, 0.0, 2.479601], [3.417065, 1.5195, 2.479601], [1.359837, 0.0, 3.194543], [7.486837, 1.5195, 3.194543], [5.172894, 0.0, 4.215889], [-0.954106, 1.5195, 4.215889], [9.030503, 0.0, 5.049988], [2.903503, 1.5195, 5.049988], [7.663709, 0.0, 1.781681], [1.536709, 1.5195, 1.781681], [3.240193, 0.0, 3.892463], [9.367193, 1.5195, 3.892463], [10.87437, 0.0, 1.163199], [4.74737, 1.5195, 1.163199], [0.029533, 0.0, 4.510944], [6.156533, 1.5195, 4.510944]]}, "structure_after_relaxing_A": {"symbols": ["O", "O", "O", "O", "O", "O", "O", "O", "O", "O", "O", "O", "In", "Al", "Ga", "Al", "Ga", "Ga", "Ga", "Ga"], "cell": [[12.254, 0.0, 0.0], [0.0, 3.039, 0.0], [-1.357495, 0.0, 5.686723]], "positions": [[1.833737, -0.0, 0.675448], [8.086877, 1.5195, 0.486516], [5.567085, -0.0, 1.373187], [11.932303, 1.5195, 1.487294], [9.687094, 0.0, 2.614732], [3.297608, 1.5195, 2.429981], [1.309746, -0.0, 3.155807], [7.592457, 1.5195, 3.369727], [5.117476, -0.0, 4.146553], [-0.941034, 1.5195, 4.277917], [9.189158, 0.0, 5.091398], [2.829021, 1.5195, 4.983509], [7.647793, 0.0, 1.826284], [1.483876, 1.5195, 1.797271], [3.184284, -0.0, 3.826205], [9.480741, 1.5195, 3.991919], [10.934995, -0.0, 1.208879], [4.576566, 1.5195, 1.082319], [0.049668, -0.0, 4.56058], [6.105603, 1.5195, 4.481702]]}}, {"material": "β-In₀.₂₅Ga₁.₇₅O₃", "is_an_ordered_model_of_an_alloy": true, "strains_along_the_cell_vectors_in_the_plane_percent": [-1.46, -1.52], "principal_strains_in_the_plane_percent": [-1.52, -1.46], "strain_along_the_growth_percent": 1.17, "mean_bonds_A": {"In–O": 2.132, "Ga–O": 1.998, "Ga–O in tetrahedra": 1.841}, "electronic_permittivity_r2scan": 3.8, "share_of_exact_exchange": 0.263, "orbitals_of_the_edges_r2scan": {"valence": {"O 2p": 0.981, "Ga 4p": 0.006, "Ga 3d": 0.006}, "conduction": {"O 2s": 0.312, "O 2p": 0.015, "In 5s": 0.109, "Ga 4s": 0.548, "Ga 4p": 0.015}}, "gap_eV": {"r²SCAN": 2.886, "HSE06": 4.015, "dielectric-dependent hybrid": 4.862, "that hybrid with spin–orbit coupling": 4.863}, "structure_before_relaxing_A": {"symbols": ["O", "O", "O", "O", "O", "O", "O", "O", "O", "O", "O", "O", "In", "Ga", "Ga", "Ga", "Ga", "Ga", "Ga", "Ga"], "cell": [[12.254, 0.0, 0.0], [0.0, 3.039, 0.0], [-1.362959, 0.0, 5.754953]], "positions": [[1.871985, 0.0, 0.633045], [7.998985, 1.5195, 0.633045], [5.727704, 0.0, 1.479023], [11.854704, 1.5195, 1.479023], [9.538445, 0.0, 2.514914], [3.411445, 1.5195, 2.514914], [1.352596, 0.0, 3.240038], [7.479596, 1.5195, 3.240038], [5.163338, 0.0, 4.27593], [-0.963662, 1.5195, 4.27593], [9.019057, 0.0, 5.121908], [2.892057, 1.5195, 5.121908], [7.659671, 0.0, 1.807055], [1.532671, 1.5195, 1.807055], [3.23137, 0.0, 3.947898], [9.35837, 1.5195, 3.947898], [10.871733, 0.0, 1.179765], [4.744733, 1.5195, 1.179765], [0.019308, 0.0, 4.575187], [6.146308, 1.5195, 4.575187]]}, "structure_after_relaxing_A": {"symbols": ["O", "O", "O", "O", "O", "O", "O", "O", "O", "O", "O", "O", "In", "Ga", "Ga", "Ga", "Ga", "Ga", "Ga", "Ga"], "cell": [[12.254, 0.0, 0.0], [0.0, 3.039, 0.0], [-1.348804, 0.0, 5.770142]], "positions": [[1.914232, -0.0, 0.655582], [8.081377, 1.5195, 0.494551], [5.555045, -0.0, 1.369079], [11.887179, 1.5195, 1.488186], [9.664921, 0.0, 2.616802], [3.373183, 1.5195, 2.511165], [1.341312, -0.0, 3.234414], [7.525289, 1.5195, 3.375339], [5.130381, -0.0, 4.235739], [-0.883006, 1.5195, 4.35643], [9.134903, -0.0, 5.192233], [2.839735, 1.5195, 5.059643], [7.617232, -0.0, 1.838399], [1.504669, 1.5195, 1.83345], [3.221014, 0.0, 3.899001], [9.467728, 1.5195, 4.037418], [10.899657, -0.0, 1.215373], [4.568241, 1.5195, 1.082777], [0.099043, -0.0, 4.63752], [6.109826, 1.5195, 4.568321]]}}], "superlattice": {"thicknesses_A": {"β-Al₀.₅In₀.₂₅Ga₁.₂₅O₃": 14.2, "β-In₀.₂₅Ga₁.₇₅O₃": 14.4}, "atoms_held": [1, 4, 7, 10, 13, 16, 19, 21, 23, 25, 26, 28, 31, 34, 37, 39, 41, 44, 46, 48, 51, 53, 54, 56, 58, 60, 63, 66, 69, 72, 75, 78, 80, 82, 85, 88, 91, 93, 95, 98], "structure_before_relaxing_A": {"symbols": ["O", "O", "O", "O", "O", "O", "O", "O", "O", "O", "O", "O", "O", "O", "O", "O", "O", "O", "O", "O", "O", "O", "O", "O", "O", "O", "O", "O", "O", "O", "In", "In", "In", "Al", "Al", "Al", "Ga", "Ga", "Al", "Al", "Ga", "Ga", "Ga", "Ga", "Ga", "Ga", "Ga", "Ga", "Ga", "Ga", "O", "O", "O", "O", "O", "O", "O", "O", "O", "O", "O", "O", "O", "O", "O", "O", "O", "O", "O", "O", "O", "O", "O", "O", "O", "O", "O", "O", "O", "O", "In", "In", "Ga", "Ga", "Ga", "Ga", "Ga", "Ga", "Ga", "Ga", "Ga", "Ga", "Ga", "Ga", "Ga", "Ga", "Ga", "Ga", "Ga", "Ga"], "cell": [[12.254, 0.0, 0.0], [0.0, 3.039, 0.0], [5.488252, 0.0, 28.642162]], "positions": [[1.833737, 0.0, 0.675448], [12.730242, 0.0, 6.362171], [11.372747, 0.0, 12.048894], [8.086877, 1.5195, 0.486516], [6.729382, 1.5195, 6.173239], [5.371887, 1.5195, 11.859962], [5.567085, 0.0, 1.373187], [4.20959, 0.0, 7.05991], [2.852095, 0.0, 12.746633], [11.932303, 1.5195, 1.487294], [10.574808, 1.5195, 7.174017], [9.217313, 1.5195, 12.86074], [9.687094, 0.0, 2.614732], [8.329599, 0.0, 8.301455], [6.972104, 0.0, 13.988178], [3.297608, 1.5195, 2.429981], [1.940113, 1.5195, 8.116704], [12.836618, 1.5195, 13.803427], [1.309746, 0.0, 3.155807], [12.206251, 0.0, 8.84253], [7.592457, 1.5195, 3.369727], [6.234962, 1.5195, 9.05645], [5.117476, 0.0, 4.146553], [3.759981, 0.0, 9.833276], [11.312966, 1.5195, 4.277917], [9.955471, 1.5195, 9.96464], [9.189158, 0.0, 5.091398], [7.831663, 0.0, 10.778121], [2.829021, 1.5195, 4.983509], [13.725526, 1.5195, 10.670232], [7.647793, 0.0, 1.826284], [6.290298, 0.0, 7.513007], [4.932803, 0.0, 13.19973], [1.483876, 1.5195, 1.797271], [12.380381, 1.5195, 7.483994], [11.022886, 1.5195, 13.170717], [3.184284, 0.0, 3.826205], [1.826789, 0.0, 9.512928], [9.480741, 1.5195, 3.991919], [8.123246, 1.5195, 9.678642], [10.934995, 0.0, 1.208879], [9.5775, 0.0, 6.895602], [8.220005, 0.0, 12.582325], [4.576566, 1.5195, 1.082319], [3.219071, 1.5195, 6.769042], [14.115576, 1.5195, 12.455765], [12.303668, 0.0, 4.56058], [10.946173, 0.0, 10.247303], [6.105603, 1.5195, 4.481702], [4.748108, 1.5195, 10.168425], [10.100092, 0.0, 17.75746], [8.751288, 0.0, 23.527602], [4.013237, 1.5195, 17.596429], [14.918433, 1.5195, 23.366571], [13.740905, 0.0, 18.470957], [12.392101, 0.0, 24.241099], [7.819039, 1.5195, 18.590064], [6.470235, 1.5195, 24.360206], [5.596781, 0.0, 19.71868], [16.501977, 0.0, 25.488822], [11.559043, 1.5195, 19.613043], [10.210239, 1.5195, 25.383185], [10.875976, 0.0, 14.56615], [9.527172, 0.0, 20.336292], [8.178368, 0.0, 26.106434], [4.805953, 1.5195, 14.707075], [15.711149, 1.5195, 20.477217], [14.362345, 1.5195, 26.247359], [14.665045, 0.0, 15.567475], [13.316241, 0.0, 21.337617], [11.967437, 0.0, 27.107759], [8.651658, 1.5195, 15.688166], [7.302854, 1.5195, 21.458308], [5.95405, 1.5195, 27.22845], [6.415567, 0.0, 16.523969], [5.066763, 0.0, 22.294111], [15.971959, 0.0, 28.064253], [12.374399, 1.5195, 16.391379], [11.025595, 1.5195, 22.161521], [9.676791, 1.5195, 27.931663], [15.803092, 0.0, 18.940277], [14.454288, 0.0, 24.710419], [9.690529, 1.5195, 18.935328], [8.341725, 1.5195, 24.70547], [12.755678, 0.0, 15.230737], [11.406874, 0.0, 21.000879], [10.05807, 0.0, 26.771021], [6.748392, 1.5195, 15.369154], [5.399588, 1.5195, 21.139296], [16.304784, 1.5195, 26.909438], [6.831517, 0.0, 18.317251], [5.482713, 0.0, 24.087393], [12.754101, 1.5195, 18.184655], [11.405297, 1.5195, 23.954797], [9.633707, 0.0, 15.969256], [8.284903, 0.0, 21.739398], [6.936099, 0.0, 27.50954], [3.39049, 1.5195, 15.900057], [14.295686, 1.5195, 21.670199], [12.946882, 1.5195, 27.440341]]}, "structure_after_relaxing_A": {"symbols": ["O", "O", "O", "O", "O", "O", "O", "O", "O", "O", "O", "O", "O", "O", "O", "O", "O", "O", "O", "O", "O", "O", "O", "O", "O", "O", "O", "O", "O", "O", "In", "In", "In", "Al", "Al", "Al", "Ga", "Ga", "Al", "Al", "Ga", "Ga", "Ga", "Ga", "Ga", "Ga", "Ga", "Ga", "Ga", "Ga", "O", "O", "O", "O", "O", "O", "O", "O", "O", "O", "O", "O", "O", "O", "O", "O", "O", "O", "O", "O", "O", "O", "O", "O", "O", "O", "O", "O", "O", "O", "In", "In", "Ga", "Ga", "Ga", "Ga", "Ga", "Ga", "Ga", "Ga", "Ga", "Ga", "Ga", "Ga", "Ga", "Ga", "Ga", "Ga", "Ga", "Ga"], "cell": [[12.254, 0.0, 0.0], [0.0, 3.039, 0.0], [5.488252, 0.0, 28.642162]], "positions": [[1.847281, -0.0, 0.685563], [12.730242, 0.0, 6.362171], [11.379692, 0.0, 12.052084], [8.076688, 1.5195, 0.473448], [6.729382, 1.5195, 6.173239], [5.363779, 1.5195, 11.86184], [5.562693, 0.0, 1.370641], [4.20959, 0.0, 7.05991], [2.83522, -0.0, 12.747082], [11.942046, 1.5195, 1.478252], [10.574808, 1.5195, 7.174017], [9.227638, 1.5195, 12.872659], [9.684145, -0.0, 2.61659], [8.329599, 0.0, 8.301455], [6.967455, 0.0, 13.958158], [3.303546, 1.5195, 2.432408], [1.940113, 1.5195, 8.116704], [12.841804, 1.5195, 13.821124], [1.311013, -0.0, 3.157109], [12.206251, 0.0, 8.84253], [7.590806, 1.5195, 3.364332], [6.234962, 1.5195, 9.05645], [5.118655, -0.0, 4.148856], [3.759981, 0.0, 9.833276], [11.312555, 1.5195, 4.271095], [9.955471, 1.5195, 9.96464], [9.189158, 0.0, 5.091398], [7.836047, 0.0, 10.777128], [2.829021, 1.5195, 4.983509], [13.720739, 1.5195, 10.669137], [7.64551, 0.0, 1.81529], [6.290298, 0.0, 7.513007], [4.91116, -0.0, 13.199328], [1.493297, 1.5195, 1.804308], [12.380381, 1.5195, 7.483994], [11.036779, 1.5195, 13.179015], [3.189246, 0.0, 3.827244], [1.826789, 0.0, 9.512928], [9.476006, 1.5195, 3.993098], [8.123246, 1.5195, 9.678642], [10.940611, -0.0, 1.227704], [9.5775, 0.0, 6.895602], [8.235811, 0.0, 12.575419], [4.574196, 1.5195, 1.071012], [3.219071, 1.5195, 6.769042], [14.104676, 1.5195, 12.458244], [12.303668, 0.0, 4.56058], [10.948553, -0.0, 10.248969], [6.105603, 1.5195, 4.481702], [4.747159, 1.5195, 10.169571], [10.107326, 0.0, 17.758532], [8.751288, 0.0, 23.527602], [3.999101, 1.5195, 17.593641], [14.918433, 1.5195, 23.366571], [13.740905, 0.0, 18.470957], [12.393172, -0.0, 24.242615], [7.819039, 1.5195, 18.590064], [6.470083, 1.5195, 24.353329], [5.596781, 0.0, 19.71868], [16.501708, -0.0, 25.489567], [11.559043, 1.5195, 19.613043], [10.206901, 1.5195, 25.380028], [10.866114, 0.0, 14.533337], [9.527172, 0.0, 20.336292], [8.174104, -0.0, 26.110397], [4.807787, 1.5195, 14.728776], [15.711149, 1.5195, 20.477217], [14.365569, 1.5195, 26.2474], [14.640842, -0.0, 15.562395], [13.316241, 0.0, 21.337617], [11.957998, 0.0, 27.099281], [8.662518, 1.5195, 15.706265], [7.302854, 1.5195, 21.458308], [5.959729, 1.5195, 27.213021], [6.419459, -0.0, 16.528835], [5.066763, 0.0, 22.294111], [15.987449, -0.0, 28.07675], [12.357303, 1.5195, 16.388849], [11.025595, 1.5195, 22.161521], [9.670004, 1.5195, 27.92716], [15.803092, 0.0, 18.940277], [14.458801, 0.0, 24.710197], [9.690529, 1.5195, 18.935328], [8.336807, 1.5195, 24.70597], [12.727892, -0.0, 15.225187], [11.406874, 0.0, 21.000879], [10.049813, 0.0, 26.762595], [6.764188, 1.5195, 15.379367], [5.399588, 1.5195, 21.139296], [16.310857, 1.5195, 26.917412], [6.834185, -0.0, 18.319543], [5.482713, 0.0, 24.087393], [12.751799, 1.5195, 18.182879], [11.405297, 1.5195, 23.954797], [9.649726, 0.0, 15.964214], [8.284903, 0.0, 21.739398], [6.933293, -0.0, 27.525239], [3.373348, 1.5195, 15.89927], [14.295686, 1.5195, 21.670199], [12.939013, 1.5195, 27.422465]]}}, "run_times": ["r²SCAN relaxation of a strained layer in the DFT code (20 atoms): 33 s on 16 vCPUs (AMD EPYC).", "r²SCAN bands and permittivity of a strained layer in the DFT code (20 atoms): 156 s on 16 vCPUs (AMD EPYC).", "r²SCAN, HSE06, dielectric-dependent hybrid and spin–orbit levels of a strained layer in the DFT code (20 atoms): 87 s on 16 vCPUs (AMD EPYC).", "r²SCAN relaxation of a strained layer in the DFT code (20 atoms): 48 s on 16 vCPUs (AMD EPYC).", "r²SCAN bands and permittivity of a strained layer in the DFT code (20 atoms): 403 s on 16 vCPUs (AMD EPYC).", "r²SCAN, HSE06, dielectric-dependent hybrid and spin–orbit levels of a strained layer in the DFT code (20 atoms): 144 s on 16 vCPUs (Intel Xeon).", "r²SCAN relaxation of the superlattice (100 atoms): 190 s on 16 vCPUs (Intel Xeon)."]}